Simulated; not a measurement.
{"formula": "Tl4Pm3BiS8", "space_group": "R-3m", "property": "effective masses", "method": {"name": "r²SCAN+rVV10 without spin–orbit coupling or phonons, as the bare bands' conductivity masses, averaged over each edge's carriers at 300 K", "program": "Our DFT code and BoltzTraP2 26.3.1 (and our DFT code for the ground state's spin–orbit coupling)", "known_error": "We have no test with 4f electrons in the core, and in our tests on two lead chalcogenides, of whose gaps spin–orbit coupling takes much, masses without it were about four times the measured ones or more."}, "notes": ["A carrier's mass is the harmonic mean over directions.", "The distance to the next band is the least at one k-point, among the states within 0.1 eV of the edge.", "Real 4f levels, which are left out, can lie within the gap, and then take the place of a band edge.", "The calculated cell is nearly 4 copies of a smaller one. That folds the bands, so the next band can be the same one, brought from another wavevector.", "The remaining notes are on the crystal's structure and ground state.", "Pm is calculated as trivalent, with its 4f electrons held in the core, so their moment and levels are left out. Its PAW file is pslibrary's, regenerated with an added f projector that was set by agreement with VASP.", "Without spin–orbit coupling, the gap in r²SCAN+rVV10 of a compound of Pb, Bi or Po can be far wider than the real one, as it is in PbTe and Bi₂Te₃.", "With spin–orbit coupling a gap in r²SCAN+rVV10 is usually too narrow, so it needn't be nearer the real one than the gap without."], "caution": "Some of these results are doubtful; see the notes after them.", "structure": {"cell": {"a": 8.219, "c": 22.251}, "sites": [["Tl", "3a", 0, 0, 0], ["Tl", "9e", 0.5, 0, 0], ["Pm", "9d", 0.5, 0, 0.5], ["Bi", "3b", 0, 0, 0.5], ["S", "6c", 0, 0, 0.2353], ["S", "18h", 0.1662, 0.8338, 0.0975]], "relaxed_in": "r²SCAN+rVV10", "starting_structure": "a calculated one from the Alexandria database"}, "values": {"electron_mass_mₑ": 0.42, "electron_masses_by_direction_mₑ": {"in the ab plane": 0.47, "along c": 0.35}, "electron_density_of_states_mass_mₑ": 0.76, "effective_density_of_conduction_states_at_300_K_per_cm3": 1.6e+19, "distance_to_the_next_conduction_band_eV": 0.0, "hole_mass_mₑ": 0.38, "hole_masses_by_direction_mₑ": {"in the ab plane": 0.52, "along c": 0.25}, "hole_density_of_states_mass_mₑ": 0.39, "effective_density_of_valence_states_at_300_K_per_cm3": 6.1e+18, "distance_to_the_next_valence_band_eV": 0.65}, "ground_state": {"method": "r²SCAN+rVV10", "program": "Our DFT code, and our DFT code for spin–orbit coupling", "energy_above_hull_meV_per_atom": 0, "magnetic_order_without_4f_moments": "none"}, "notes_on_the_results": {"notes": ["Spin–orbit coupling, which is left out, takes much of r²SCAN+rVV10's gap, so the real masses may be far from these, and even several times lighter.", "Two bands meet at the conduction bottom, to within 5 meV.", "Spin–orbit coupling, which is left out, may take much of so narrow a gap or invert it, which would make these masses false.", "The remaining notes are on the crystal's structure and ground state.", "The earlier builds can't add it with PAW files that hold 4f electrons in the core. The two runs' gaps are 0.55 eV with the coupling and 1.31 eV without it, and the gap that is given adds that change to the ground state's own."]}, "run_times": {"this_property": ["Our DFT code, r²SCAN+rVV10 single point with band energies, 6 runs (16 atoms, 25 k-points): from 7 s (bands at 19 k-points) to 34 s (bands at 320 k-points) on 16 vCPUs, summing to 2.1 min.", "BoltzTraP2, band interpolation and Boltzmann transport (16 atoms, 4 bands, 505 irreducible k-points): 9 s on 4 vCPUs (AMD EPYC).", "Together these used 35 vCPU-minutes."]}}